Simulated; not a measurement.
{"formula": "BeO", "space_group": "P6_3mc", "property": "the elastic constants, and the bulk, shear and Young's moduli", "method": {"name": "small strains, starting from the crystal as relaxed in LDA", "program": "our DFT code", "run_in": "LDA", "as_run": ["Our DFT code strained the relaxed crystal, in LDA."], "in_general": "The cell is strained slightly along each independent direction, its atoms are relaxed, and the elastic constants are read from the stresses, in the ground state's own method and magnetic order. The moduli are Hill's means for a dense polycrystal at 0 K. They say how a perfect crystal gives at first, and nothing of when it yields or breaks. Our DFT code, VASP or ABINIT gives the forces and stresses, and our own scripts fit the constants to them. Outside our DFT code they also relax the atoms, and they correct VASP's stress for its cutoff."}, "notes": ["Our DFT code strained the relaxed crystal, in LDA."], "structure": {"cell": {"a": 2.665, "c": 4.329}, "sites": [["Be", "2b", "1/3", "2/3", 0], ["O", "2b", "1/3", "2/3", 0.3775]], "relaxed_in": "LDA", "starting_structure": "a measured one from the Crystallography Open Database"}, "values": {"bulk_modulus_in_GPa": 232, "shear_modulus_in_GPa": 163, "Young's_modulus_in_GPa": 397}, "notes_on_the_results": {"notes": ["Elastic constants in GPa (atoms relaxed under strains of about 1%, x along a and y in the plane of a and b): C₁₁ = 464, C₁₂ = 135, C₁₃ = 96.1, C₃₃ = 506, C₄₄ = 145.", "A polycrystal, by Hill's mean: bulk modulus 232 GPa, shear modulus 163 GPa, Young's modulus 397 GPa, Poisson's ratio 0.21."]}, "run_times": {"this_calculation": ["Our DFT code, LDA relaxation in a fixed cell for the elastic constants, 4 runs (4 atoms, 847 k-points): from 3 s (3 steps) to 16 s (4 steps) on 4 vCPUs (Intel Xeon), summing to 34 s."]}}